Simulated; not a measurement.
{"formula": "SrYAgSeS2", "space_group": "Cmcm", "property": "spin–orbit splittings at the band edges", "method": {"name": "r²SCAN with spin–orbit coupling", "program": "dft", "known_error": "In our tests on 11 semiconductors with no atom heavier than tellurium, r²SCAN's split-off energies were typically 5% under the measured ones (in Carrier and Wei, arXiv:cond-mat/0403409), while its gaps are usually too narrow, and its spin splittings have had only one test against measurement (Sakano et al., arXiv:1205.3005)."}, "notes": ["The bands, and so the gap, were made self-consistent with spin–orbit coupling, with no atom moved.", "The crystal has an inversion, which with time reversal keeps every level twofold, so no band's spins are split.", "Coordinates of k are in the reciprocal axes of the conventional cell.", "The remaining notes are on the crystal's structure and ground state.", "r²SCAN puts Cu's and Ag's filled d levels too high, so such a compound's gap is typically 0.6 to 1.1 eV too narrow, and can close."], "structure": {"cell": {"a": 4.06, "b": 13.579, "c": 10.621}, "sites": [["Ag", "4c", 0, 0.4747, 0.25], ["Sr", "4c", 0, 0.765, 0.25], ["Y", "4a", 0, 0, 0], ["Se", "4c", 0, 0.0961, 0.25], ["S", "8f", 0, 0.3667, 0.0605]], "relaxed_in": "r²SCAN", "starting_structure": "a calculated one from the Open Quantum Materials Database"}, "values": {"r²SCAN_gap_without_the_coupling_eV": 1.95, "r²SCAN_gap_with_the_coupling_eV": 1.9, "valence_top_at": "Γ", "conduction_bottom_at": "zone-boundary point k = (0, 1, 0)", "valence_spin_splitting_meV": 0, "valence_spin_splitting_coefficient_α_eV_Å": 0, "conduction_spin_splitting_meV": 0, "conduction_spin_splitting_coefficient_α_eV_Å": 0}, "ground_state": {"method": "r²SCAN", "program": "dft", "energy_above_hull_meV_per_atom": 70, "magnetic_order": "none"}, "notes_on_the_results": {"notes": ["Without the coupling, neither edge is a threefold level that lies clear of the other bands, so no split-off energy is given."]}, "run_times": {"this_property": ["r²SCAN+SOC single point with band energies (12 atoms, 48 k-points, with a search for the band edges over many further k-points): 13 s on 16 vCPUs (AMD EPYC)."]}}